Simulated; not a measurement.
{"formula": "ErPdSb", "space_group": "F-43m", "property": "the elastic constants, and the bulk, shear and Young's moduli", "method": {"name": "small strains, starting from the crystal as relaxed in LAK", "program": "VASP 6.6.1", "run_in": "LAK", "as_run": ["VASP strained the relaxed crystal, in LAK."], "in_general": "The cell is strained slightly along each independent direction, its atoms are relaxed, and the elastic constants are read from the stresses, in the ground state's own method and magnetic order. The moduli are Hill's means for a dense polycrystal at 0 K. They say how a perfect crystal gives at first, and nothing of when it yields or breaks. Our DFT code, VASP or ABINIT gives the forces and stresses, and our own scripts fit the constants to them. Outside our DFT code they also relax the atoms, and they correct VASP's stress for its cutoff.", "caveats": ["Our PAW files hold the 4f electrons of Er in the core, as those of a trivalent ion, so its 4f moments and levels are left out unless a method treats that shell by name."]}, "notes": ["VASP strained the relaxed crystal, in LAK."], "structure": {"cell": {"a": 6.625}, "sites": [["Er", "4a", 0, 0, 0], ["Pd", "4c", 0.25, 0.25, 0.25], ["Sb", "4b", 0.5, 0.5, 0.5]], "relaxed_in": "LAK", "starting_structure": "a calculated one from the Materials Project"}, "values": {"bulk_modulus_in_GPa": 89, "shear_modulus_in_GPa": 46, "Young's_modulus_in_GPa": 118}, "notes_on_the_results": {"notes": ["Elastic constants in GPa (atoms relaxed under strains of about 1%): C₁₁ = 139, C₁₂ = 64.1, C₄₄ = 53.1.", "A polycrystal, by Hill's mean: bulk modulus 89.3 GPa, shear modulus 46.3 GPa, Young's modulus 118 GPa, Poisson's ratio 0.28."]}, "run_times": {"this_calculation": ["The learned potential PET-OMat, finite-difference Hessian to precondition DFT's relaxation, 2 runs (3 atoms): 13 to 15 s each on 4 vCPUs (AMD EPYC).", "VASP, LAK relaxation in a fixed cell for the elastic constants, 2 runs (3 atoms, 16×16×16 k-mesh, 3 steps): 13 to 14 min each on 16 vCPUs (AMD EPYC).", "Together these used 7.2 vCPU-hours."]}}